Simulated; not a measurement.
{"formula": "DyCr2Si2", "space_group": "I4/mmm", "property": "surface energy and work function", "of": {"face": "(1 0 1)", "termination": "half a plane of Dy, with Cr at 0.93 Å beneath it as cut"}, "method": {"name": "r²SCAN on a slab", "program": "our DFT code", "known_error": "In our r²SCAN tests on four faces of Fe and Ni, work functions were 0.25 to 1.0 eV too low, and Fe's mean surface energy matched measurement; other magnets' are untested."}, "notes": ["The slab was started in the crystal's magnetic order, and no other was tried at the face.", "The surface stress is rough: in our test on one face of a metal, it went from 0.8 to 1.9 N/m with the mesh and the thickness.", "The moments are sizes, for each element's outermost atoms, however deep those lie. Each is within a sphere whose radius is about 0.4 of its atom's shortest bond, so a change in that bond at the face changes the value by that alone.", "The cut leaves half of one plane on each side, and a face that ends in a whole plane can have very different values.", "The cut breaks 17.7 Dy–Cr (3.33 Å), 17.7 Dy–Si (3.05 Å), 8.8 Cr–Cr (2.81 Å) and 8.8 Cr–Si (2.48 Å) bonds per nm², for the two new faces together.", "The slab is bare and stoichiometric. A learned potential (PET-OMat) chose its cut and starting positions, from which r²SCAN relaxed it. A reconstruction may have been missed, and no other thickness was tried.", "The remaining notes are on the crystal's structure and ground state.", "Dy is calculated as trivalent, with its 4f electrons held in the core, so their moment and levels are left out. Its PAW file is pslibrary's, regenerated with an added f projector that was set by agreement with VASP.", "r²SCAN can give a metal moments that are too large, or that the real one lacks, and can choose the wrong order.", "r²SCAN's large moments on Cr made several metals' volumes over 5% too large in our tests."], "values": {"surface_energy_J_per_m2": 1.96, "work_function_eV": 2.92, "tensile_surface_stress_averaged_over_directions_N_per_m": -0.1, "outer_atoms_move_out_from_slab_middle_A": {"Dy": -0.3}, "moment_within_spheres_of_topmost_atoms_μB": {"Cr": 3.32}, "their_moment_within_spheres_in_the_crystal_μB": {"Cr": 2.87}}, "structure": {"cell": {"a": 3.971, "c": 10.689}, "sites": [["Dy", "2a", 0, 0, 0], ["Cr", "4d", 0, 0.5, 0.25], ["Si", "4e", 0, 0, 0.3888]], "relaxed_in": "r²SCAN", "starting_structure": "a calculated one from the Materials Project", "slab": {"atoms": 30, "thickness_A": 11.2, "surface_cell": {"a": 6.04, "b": 7.94, "gamma": 70.8}}}, "ground_state": {"method": "r²SCAN", "program": "our DFT code", "energy_above_hull_meV_per_atom": 0, "magnetic_order_without_4f_moments": "antiferromagnetic"}, "notes_on_the_results": {"notes": ["Another cut of this face gives 2.01 J/m², as the mean of its two sides."]}, "run_times": {"this_property": ["The learned potential PET-OMat, first guess at the structure, which DFT may not use (5 atoms): 8 s on 4 vCPUs (Intel Xeon).", "The learned potential PET-OMat, screening and relaxations of candidate slabs, 3 runs (at most 96 atoms): from 33 s (1 face) to 2.2 min (12 faces) on 16 vCPUs (Intel Xeon), summing to 3.4 min.", "Our DFT code, r²SCAN relaxation in a fixed cell, 5 runs (spin-polarised, cell with vacuum): from 32 s (10 atoms, 100 k-points, 5 steps) to 3.6 min (30 atoms, 30 k-points, 6 steps) on 16 vCPUs (Intel Xeon), summing to 9.6 min.", "Our DFT code, r²SCAN single point, 9 runs (spin-polarised): from 37 s (10 atoms, 196 k-points, cell with vacuum) to 3.5 min (15 atoms, 196 k-points, cell with vacuum) on 16 vCPUs, summing to 15 min.", "Our DFT code, r²SCAN single point (5 atoms, 2,450 k-points, spin-polarised): 3.4 min on 4 vCPUs (Intel Xeon).", "Together these used 7.8 vCPU-hours.", "These runs were for 5 cuts of its faces together."]}}